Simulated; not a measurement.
{"formula": "TaNSe", "space_group": "R-3m", "property": "Bader charges", "method": {"name": "r²SCAN+rVV10, with Bader's analysis of the density", "program": "our DFT code", "known_error": "In our tests on over 100 crystals, our DFT code's and VASP's mean charges of an element differed by 0.01 e in the median, and by about 0.3 e at most, in perchlorates, where our DFT code's match a calculation with all the electrons."}, "notes": ["A Bader charge is not an oxidation state: in a salt it's usually smaller, and in an alloy it also counts how the atoms share the space.", "Our own script averages the atoms' charges, and gives any maximum of the density on a bond between two like atoms of a non-metal or metalloid to those atoms.", "The values leave out spin–orbit coupling.", "The remaining notes are on the crystal's structure and ground state.", "With spin–orbit coupling a gap in r²SCAN+rVV10 is usually too narrow, so it needn't be nearer the real one than the gap without."], "caution": "The crystal's structure or ground state is in some doubt; see the notes after the results.", "structure": {"cell": {"a": 3.47, "c": 28.501}, "sites": [["Ta", "6c", 0, 0, 0.1189], ["N", "6c", 0, 0, 0.1945], ["Se", "6c", 0, 0, 0.3905]], "relaxed_in": "r²SCAN+rVV10", "starting_structure": "a calculated one from the Alexandria database"}, "values": {"mean_charges_e": {"Ta": 2.37, "N": -1.6, "Se": -0.77}, "mean_basin_volumes_Å3": {"Ta": 10.7, "N": 11.3, "Se": 27.5}}, "ground_state": {"method": "r²SCAN+rVV10", "program": "our DFT code", "energy_above_hull_meV_per_atom": 0, "magnetic_order": "none"}, "notes_on_the_results": {"notes": ["The remaining notes are on the crystal's structure and ground state.", "The crystal's relaxation moved far from the starting structure.", "In r²SCAN+rVV10, a gap as narrow as this crystal's is often half the real one, or less.", "Spin–orbit coupling takes the ground state's density of states at the Fermi level from 0.00 to 0.05 per eV per atom."]}, "run_times": {"this_property": ["Our DFT code, r²SCAN+rVV10 single point with Bader charges (6 atoms, 432 k-points): 11 s on 4 vCPUs (AMD EPYC)."]}}